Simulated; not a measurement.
{"material": "amorphous SiO₂/largely crystalline HfO₂ with an oxide layer of 50% Sc and 50% Te", "family": "dipole layers between amorphous silica and largely crystalline hafnia", "design": {"dopant": "Sc", "codopant": "Te", "share": 50}, "added_cations_1e14_per_cm2": {"Sc": 3.63, "Te": 3.63}, "method": "Learned potentials made this structure. NEP89 quenched the two films, and PET-MAD relaxed them, and then, with every mass set to 25 u, melted the middle of the stack at 5000 K, held it at 3200 K for 4.5 ps, cooled it to 1400 K in 9 ps and then to 100 K, and relaxed it. r²SCAN at 500 eV (PAW, Γ point, dipole correction) then relaxed it for up to 12 steps, towards 0.12 eV/Å. Atoms tagged 0 stayed where the potentials put them, and those tagged 2 moved as one body. The undoped stacks' and crystalline oxides' values were calculated beforehand in the DFT code, with the same PAW files. A threshold shift is the vacuum step of a blank, which is the same stack with a layer of HfO₂, less this stack's.", "check_against_measurements": "This method missed its check: for six elements, differences between mean shifts were 0.32 V off, where 0.25 was allowed and predicting no change gives 0.44. That supports a large change's direction, and not its size. The other quantities are unchecked. Measured with Sc alone, in other stacks: −0.05 V for a whole film of its oxide, with fixed charge taken out (Adachi et al., ECS Transactions 11(4), 157, 2007). No measured shift was compared for Te.", "limits": "There is no silicon channel, gate metal or fixed charge, and the layer was put at the interface by hand. The potentials have no explicit long-range electrostatics. PET-MAD's energies favour large dipoles more than r²SCAN's do, so it probably exaggerates differences between layers. The slab's free faces can set its gap. The melt's height is fixed by an assumed volume for each oxide, which the added thickness mostly repeats.", "note": "This is one small glass. Its step scatters from glass to glass by 0.6 to 1.2 V, depending on the layer, so only the mean of many is a prediction. A state's shares are as the DFT code divides it among the atoms, and another division would give other shares.", "zero_of_the_shifts": "The blank only adds HfO₂ to HfO₂, which should shift nothing, yet its vacuum step lies 0.26 ± 0.05 V from that of the stack with no layer, for an unknown cause. So the zero of these shifts is unsure by about that much, and those from the blank were mostly more negative than the measured ones.", "threshold_shift_of_all_cells_V": {"mean": -0.511, "standard_error": 0.065, "cells": 126, "mean_from_the_stack_with_no_layer": -0.248}, "r2SCAN": {"vacuum_step_hafnia_less_silica_eV": -0.339, "slab_gap_eV": 3.607, "highest_filled_state_shares": {"Si": 0.01, "O": 0.83, "Hf": 0.04, "Te": 0.12, "Sc": 0.01}, "lowest_empty_state_shares": {"Si": 0.07, "O": 0.47, "Hf": 0.0, "Te": 0.47, "Sc": 0.0}, "threshold_shift_V": -1.966, "largest_force_left_eV_per_angstrom": 0.181, "dopants": {"Sc": {"effective_coordination_number": 5.39, "oxygen_bond_angstrom": 2.099, "share_of_its_oxygens_on_Si": 0.21, "share_of_its_oxygens_on_Hf": 0.74}, "Te": {"effective_coordination_number": 3.12, "oxygen_bond_angstrom": 1.903, "share_of_its_oxygens_on_Si": 0.38, "share_of_its_oxygens_on_Hf": 0.46}}, "Si_O_Si_bridges": 42, "oxygens_on_one_Si": 12, "O_O_bonds": 0}, "structure_from_the_learned_potentials": {"cell_angstrom": [10.5, 10.5, 29.0], "elements": "Si O Si Si Si O O Si O O Si O O O O O Si O Si O O O O Si O Si Si O O O O Si O O O Si Si Si O O O Si Si Si Si O Si O O O O O O Si O O Si O O O O O O O O O Si O O Si O O Hf Hf O O O O Hf O Hf O O O O O O O Hf O O O O Hf Hf O O O Hf Hf O O Hf Hf O O O Hf O O O O O O O Hf Hf O Hf O O O O O O O O Hf O Hf O Hf Hf O O Hf O Hf O Hf O Hf Hf O O Te Sc O O Sc O O O O O O Sc Te Te O O Sc O O O Te", "tags": "0001010000011000011101010110001101000011101101101010110000110100111010112122212111221112112122221221222122112211222122111122111212112112212211111111111111111111111111", "positions_angstrom": [[4.517, 4.554, 6.016], [3.075, 4.313, 6.71], [4.161, 9.939, 6.034], [0.393, 7.385, 11.358], [8.043, 7.101, 6.099], [4.311, 0.774, 10.074], [4.951, 3.144, 5.36], [3.866, 0.668, 8.515], [1.1, 3.578, 8.377], [8.564, 9.489, 8.465], [5.426, 1.963, 6.377], [7.966, 8.219, 10.726], [0.946, 3.81, 12.296], [9.339, 2.092, 8.105], [1.422, 2.11, 6.269], [8.844, 5.83, 5.503], [1.598, 0.598, 6.85], [9.034, 0.088, 10.895], [4.268, 2.121, 11.014], [10.444, 8.386, 10.144], [9.036, 8.365, 6.161], [4.559, 5.181, 11.906], [6.899, 2.22, 6.943], [6.96, 8.602, 11.956], [2.257, 0.732, 8.328], [5.697, 5.981, 11.095], [9.035, 9.208, 10.019], [7.51, 6.721, 7.597], [4.508, 1.939, 7.731], [8.569, 0.456, 6.208], [4.918, 3.265, 9.958], [4.076, 8.57, 14.908], [5.689, 4.797, 7.123], [10.461, 7.734, 16.288], [2.621, 10.382, 5.814], [6.006, 6.187, 7.896], [9.541, 4.578, 6.218], [8.461, 1.982, 6.724], [5.093, 7.34, 14.797], [5.595, 6.078, 9.452], [2.742, 2.235, 11.507], [9.264, 9.726, 6.998], [4.731, 3.999, 13.055], [1.853, 7.582, 13.205], [1.624, 3.633, 6.824], [3.244, 3.745, 13.638], [2.084, 2.842, 12.909], [5.227, 0.574, 5.562], [10.143, 5.951, 11.267], [0.638, 4.596, 5.959], [10.155, 2.683, 15.571], [5.017, 7.252, 7.175], [4.904, 9.984, 14.76], [7.807, 0.8, 11.744], [9.304, 4.631, 7.852], [4.519, 5.859, 5.026], [5.155, 7.275, 5.548], [0.322, 10.137, 7.043], [0.27, 8.116, 12.853], [5.136, 2.53, 12.344], [6.736, 7.377, 5.164], [2.978, 8.646, 13.675], [4.384, 8.617, 5.127], [4.37, 9.854, 7.673], [2.009, 7.148, 11.591], [9.661, 3.605, 10.307], [10.042, 4.396, 11.767], [8.979, 3.137, 5.702], [7.752, 9.394, 16.439], [10.008, 3.449, 8.737], [5.847, 4.383, 14.122], [8.981, 4.14, 12.923], [3.651, 2.862, 22.454], [1.77, 6.604, 19.891], [8.894, 1.451, 21.969], [3.653, 1.489, 23.929], [1.904, 3.98, 22.152], [5.823, 4.97, 17.289], [0.152, 2.865, 22.45], [7.169, 2.543, 20.376], [5.392, 1.511, 19.82], [0.65, 5.148, 17.115], [5.4, 1.451, 21.968], [3.649, 6.749, 23.9], [1.497, 2.377, 17.985], [3.621, 2.616, 20.285], [8.212, 1.403, 13.154], [1.906, 9.236, 22.14], [7.203, 9.045, 18.416], [5.632, 2.483, 18.091], [7.152, 4.31, 23.973], [7.568, 8.523, 13.424], [3.648, 4.307, 23.974], [0.155, 8.119, 22.42], [5.4, 5.458, 23.538], [8.9, 3.976, 22.158], [8.068, 6.981, 15.345], [3.658, 9.545, 23.958], [8.905, 0.195, 23.546], [3.609, 9.017, 18.417], [5.4, 3.977, 22.162], [0.154, 4.31, 23.967], [7.154, 8.116, 22.425], [0.038, 3.748, 18.495], [0.151, 6.749, 23.892], [5.397, 6.704, 21.946], [3.873, 0.158, 19.653], [8.681, 6.323, 19.874], [5.409, 9.234, 22.143], [1.904, 6.709, 21.942], [1.648, 10.099, 18.846], [8.783, 4.863, 18.285], [7.149, 1.491, 23.93], [0.156, 9.547, 23.958], [0.154, 1.49, 23.919], [8.702, 1.237, 19.888], [3.656, 8.117, 22.422], [7.149, 6.75, 23.901], [7.353, 3.425, 17.454], [3.514, 7.887, 20.245], [7.24, 1.945, 10.685], [3.258, 8.507, 16.33], [8.896, 6.706, 21.943], [7.158, 9.546, 23.964], [0.309, 5.156, 19.919], [3.483, 5.544, 16.37], [9.193, 10.019, 18.945], [1.903, 5.458, 23.531], [7.265, 7.931, 20.277], [7.149, 2.863, 22.455], [0.171, 2.293, 20.253], [0.139, 9.012, 17.98], [8.901, 5.457, 23.533], [1.74, 6.451, 14.311], [0.315, 10.36, 16.478], [5.407, 0.195, 23.547], [1.908, 1.453, 21.967], [8.531, 2.943, 14.527], [8.904, 9.234, 22.141], [1.907, 0.195, 23.544], [6.905, 0.134, 19.643], [2.072, 1.361, 19.737], [1.211, 1.486, 15.962], [8.752, 7.499, 18.198], [1.644, 1.734, 13.979], [8.771, 8.714, 14.983], [9.306, 6.039, 16.689], [8.031, 4.573, 15.825], [5.832, 7.442, 11.749], [1.842, 6.681, 16.241], [5.431, 7.968, 18.388], [6.975, 4.88, 11.166], [7.326, 2.15, 15.953], [8.952, 2.375, 18.274], [1.86, 7.644, 18.183], [3.188, 1.058, 16.437], [5.468, 6.599, 19.887], [6.804, 3.524, 9.817], [5.03, 0.909, 16.034], [6.595, 10.183, 11.75], [5.319, 10.245, 17.506], [6.231, 5.887, 15.352], [6.975, 5.393, 19.98], [3.674, 5.48, 19.212], [0.181, 7.816, 20.253], [4.014, 4.353, 17.68]]}, "structure_after_r2SCAN": {"cell_angstrom": [10.5, 10.5, 29.0], "elements": "Si O Si Si Si O O Si O O Si O O O O O Si O Si O O O O Si O Si Si O O O O Si O O O Si Si Si O O O Si Si Si Si O Si O O O O O O Si O O Si O O O O O O O O O Si O O Si O O Hf Hf O O O O Hf O Hf O O O O O O O Hf O O O O Hf Hf O O O Hf Hf O O Hf Hf O O O Hf O O O O O O O Hf Hf O Hf O O O O O O O O Hf O Hf O Hf Hf O O Hf O Hf O Hf O Hf Hf O O Te Sc O O Sc O O O O O O Sc Te Te O O Sc O O O Te", "tags": "0001010000011000011101010110001101000011101101101010110000110100111010112122212111221112112122221221222122112211222122111122111212112112212211111111111111111111111111", "positions_angstrom": [[4.517, 4.554, 6.016], [3.075, 4.313, 6.71], [4.161, 9.939, 6.034], [0.458, 7.32, 11.203], [8.043, 7.101, 6.099], [4.355, 0.72, 10.047], [4.951, 3.144, 5.36], [3.866, 0.668, 8.515], [1.1, 3.578, 8.377], [8.564, 9.489, 8.465], [5.426, 1.963, 6.377], [7.876, 8.126, 10.549], [1.026, 3.924, 12.069], [9.339, 2.092, 8.105], [1.422, 2.11, 6.269], [8.844, 5.83, 5.503], [1.598, 0.598, 6.85], [9.028, -0.039, 10.908], [4.284, 2.084, 10.939], [10.413, 8.31, 10.032], [9.036, 8.365, 6.161], [4.525, 5.067, 11.91], [6.899, 2.22, 6.943], [6.891, 8.524, 11.785], [2.257, 0.732, 8.328], [5.644, 5.889, 11.089], [9.01, 9.124, 9.982], [7.51, 6.721, 7.597], [4.508, 1.939, 7.731], [8.569, 0.456, 6.208], [5.004, 3.213, 9.927], [4.342, 8.381, 14.527], [5.689, 4.797, 7.123], [10.758, 7.391, 15.805], [2.621, 10.382, 5.814], [6.006, 6.187, 7.896], [9.541, 4.578, 6.218], [8.461, 1.982, 6.724], [5.352, 7.159, 14.372], [5.595, 5.976, 9.438], [2.732, 2.263, 11.282], [9.264, 9.726, 6.998], [4.65, 3.854, 13.045], [2.137, 7.475, 12.837], [1.624, 3.633, 6.824], [3.158, 3.519, 13.576], [2.0, 2.788, 12.668], [5.227, 0.574, 5.562], [10.069, 5.962, 11.26], [0.638, 4.596, 5.959], [10.328, 2.572, 15.635], [5.017, 7.252, 7.175], [5.266, 9.746, 14.463], [7.791, 0.686, 11.719], [9.304, 4.631, 7.852], [4.519, 5.859, 5.026], [5.155, 7.275, 5.548], [0.322, 10.137, 7.043], [0.546, 8.071, 12.677], [5.095, 2.409, 12.306], [6.736, 7.377, 5.164], [3.29, 8.53, 13.254], [4.384, 8.617, 5.127], [4.37, 9.854, 7.673], [2.082, 7.046, 11.208], [9.601, 3.611, 10.284], [10.035, 4.396, 11.73], [8.979, 3.137, 5.702], [7.827, 9.076, 16.075], [10.008, 3.449, 8.737], [5.74, 4.151, 14.146], [9.071, 3.988, 12.92], [3.88, 2.296, 21.937], [2.026, 6.058, 19.373], [9.123, 0.885, 21.451], [3.882, 0.924, 23.411], [2.133, 3.414, 21.634], [5.961, 4.776, 17.162], [0.381, 2.3, 21.932], [7.337, 2.045, 19.816], [5.561, 0.956, 19.253], [1.047, 4.848, 16.682], [5.629, 0.886, 21.451], [3.878, 6.184, 23.382], [1.802, 1.922, 17.522], [3.828, 2.094, 19.787], [8.203, 1.215, 13.153], [2.135, 8.671, 21.623], [7.537, 8.551, 18.04], [5.622, 2.379, 17.787], [7.381, 3.745, 23.455], [7.64, 8.432, 13.179], [3.877, 3.742, 23.457], [0.384, 7.554, 21.903], [5.629, 4.892, 23.02], [9.129, 3.411, 21.64], [8.285, 6.704, 14.934], [3.886, 8.98, 23.441], [9.133, -0.37, 23.028], [3.833, 8.59, 18.044], [5.628, 3.412, 21.645], [0.383, 3.744, 23.45], [7.383, 7.551, 21.907], [0.324, 3.28, 17.904], [0.38, 6.184, 23.375], [5.626, 6.139, 21.429], [4.04, -0.415, 19.442], [9.053, 5.855, 19.366], [5.638, 8.669, 21.626], [2.133, 6.144, 21.424], [1.947, 9.692, 18.263], [9.176, 4.537, 17.774], [7.378, 0.926, 23.412], [0.385, 8.982, 23.441], [0.382, 0.925, 23.402], [8.943, 0.783, 19.4], [3.885, 7.552, 21.904], [7.378, 6.184, 23.383], [7.492, 3.26, 17.444], [3.794, 7.315, 19.741], [7.309, 1.922, 10.727], [3.486, 8.289, 15.911], [9.125, 6.14, 21.425], [7.387, 8.981, 23.446], [0.584, 4.619, 19.431], [3.939, 5.464, 15.99], [9.481, 9.57, 18.502], [2.132, 4.892, 23.013], [7.509, 7.342, 19.77], [7.378, 2.298, 21.938], [0.413, 1.772, 19.767], [0.422, 8.599, 17.492], [9.13, 4.892, 23.016], [2.132, 6.26, 13.842], [0.422, 10.041, 16.039], [5.636, -0.37, 23.03], [2.136, 0.888, 21.449], [8.664, 2.708, 14.525], [9.133, 8.669, 21.624], [2.136, -0.37, 23.027], [7.152, -0.358, 19.165], [2.29, 0.879, 19.317], [1.329, 1.166, 15.554], [9.064, 7.094, 17.706], [1.325, 1.627, 13.539], [8.892, 8.466, 14.64], [9.608, 5.7, 16.173], [8.052, 4.346, 15.611], [5.734, 7.396, 11.626], [2.155, 6.372, 15.792], [5.711, 7.613, 17.874], [6.956, 4.839, 11.208], [7.485, 1.93, 15.92], [9.154, 2.067, 17.936], [2.133, 7.243, 17.741], [3.308, 0.839, 15.568], [5.761, 6.049, 19.297], [6.876, 3.486, 9.857], [5.183, 0.75, 15.614], [6.543, 10.113, 11.621], [5.245, 10.267, 17.247], [6.271, 5.703, 15.245], [7.314, 4.821, 19.353], [3.785, 4.897, 18.763], [0.382, 7.263, 19.739], [4.178, 3.984, 17.134]]}, "run_times": ["melt and quench of 2 cells with the learned potential PET-MAD, 64 runs (166 atoms): 2,055 to 4,814 s each on 4 vCPUs (AMD EPYC, Intel Xeon).", "r²SCAN relaxation, 128 runs (166 atoms): 116 to 928 s each on 16 vCPUs (AMD EPYC, Intel Xeon).", "HSE06 single point, 4 runs (166 atoms): 445 to 542 s each on 16 vCPUs (AMD EPYC)."]}